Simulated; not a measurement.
{"material": "Zr on ZnTe(110)", "family": "semiconductors under one contact", "design": {"semiconductor": "ZnTe", "face": "(110)", "contact": "Zr"}, "name": "Zr on ZnTe(110)", "semiconductor": "ZnTe", "semiconductor_face": "(110)", "contact": "Zr", "contact_structure": "hcp", "contact_space_group": "P6_3/mmc", "spin": "none, so any magnetic order is left out", "terminating_element": null, "segregated_element": null, "method": "Periodic cells of alternating semiconductor and contact, each with two interfaces and its own orientation of the contact, which takes the strain. The learned potential PET-MAD chose each cell's endings and arrangement. Our DFT code then relaxed all but the semiconductor's middle in r²SCAN (PAW, 480 eV). A barrier joins r²SCAN's Fermi level to the bulk's HSE06 band edges through the electrostatic potential in that middle, with spin–orbit coupling in the valence edge. It and the interface energy are means of the cell's two interfaces. The interface energy is against the bulk semiconductor and the strained contact, whose strain energy is the learned potential's, at the chemical potentials given, which are in the middle of any range that is left free, and against the pure element for any added atoms. That with no reservoir has each cell at the potentials that favour it least, of those that the two crystals allow. A relaxation has settled once its forces are under 0.12 eV/Å and the next step promises under 0.03 eV, or once they are under 0.35 eV/Å and two steps have gained under 0.03 eV.", "check_against_measurements": {"summary": "The calculated electron barriers were compared with 84 published values, for cleanly laid metals and a few silicides on 16 semiconductors, and their difference between two semiconductors under one contact was 0.42 eV off (root mean square), or 0.38 eV without two partly finished cases. Diamond, SiC, GaN and ZnO were then set aside, as their barriers had been 0.6 to 1.2 eV off in separate checks of changing the contact, and on the other eleven it was 0.30 eV off, against 0.58 eV for predicting none, with barriers that were 0.16 eV too low on average, and nearly 0.4 eV on ZnS, ZnTe and CdTe. The difference between two contacts on one III–V crystal was worse than predicting none, and so was that between two nitrides or other such compounds on Si or Ge. On Ge, counting a later comparison, six of the seven contacts that were calculated under 0.35 eV measure 0.49 to 0.60. The ordered alloys, InAs, GaSb, AlSb, AlP, BP, BAs, BeTe, CdSe, the polar faces of CdS, compound contacts on any of these but Si and Ge, hole barriers, interface energies and the effect of changing the face are unchecked.", "properties": {"electron barrier": {"bar": "missed, with an error in a change of 0.42 eV, against a bar of 0.40 and 1.50 for predicting no change, once two partly finished cases are counted", "least_change_taken_as_resolved": "0.45 eV"}}, "failed": {"a barrier's change between two contacts on one III–V crystal": "an error in a change of 0.22 eV, against a bar of 0.40 and 0.17 for predicting no change", "a barrier's change between two nitrides or other such compounds on Si or Ge": "an error in a change of 0.36 eV, against a bar of 0.40 and 0.26 for predicting no change"}}, "notes": ["every interface is clean and at 0 K; the search lets the outer 3 to 4 Å of each crystal mix, which for a reactive metal can take up most or all of the contact, as that may be only 11 Å thick", "the search is short and can miss the lowest arrangement, and the barriers have no image lowering or band bending", "the k-mesh is shifted to leave out the zone's centre, so states at a band's very edge aren't sampled; a negative barrier means that the Fermi level lies in the band, and its size is rough", "VASP supplied the band edges' small steps from the k-mesh to the true extrema, and the spin–orbit shift"], "caution": "Some of these results are doubtful; see the notes after them.", "electron_barrier_eV": 0.84, "hole_barrier_eV": 1.12, "hse06_band_gap_eV": 1.96, "interface_energy_J_per_m2": -0.15, "interface_energy_with_no_reservoir_J_per_m2": 0.08, "values_are": "means over the cells", "cells_without_a_result": 0, "barrier_standard_error_eV": 0.12, "barrier_standard_error_is": "from these cells' scatter", "chemical_potentials_against_the_elements_eV": {"Zn": -0.57, "Te": -0.57, "Zr": 0.0}, "cells": [{"contact_face": "(10-11)", "contact_strains_percent": [-1.6, -6.0], "area_angstrom2": 105.8, "formula": "Te56Zn48Zr72", "electron_barrier_eV": 0.87, "hole_barrier_eV": 1.09, "interface_energy_J_per_m2": -0.27, "rough_electron_barriers_at_the_semiconductors_upper_and_lower_faces_from_the_field_in_its_middle_eV": [1.03, 0.7], "k_mesh": [4, 2, 1], "largest_force_eV_per_angstrom": 0.102, "relaxation_settled": true, "thickest_mixed_layer_angstrom": 2.6, "contact_atoms": 72, "contact_atoms_over_3.6_angstrom_from_the_semiconductors": 40, "structure_from_the_learned_potential": {"lattice_angstrom": [[4.324, 6.115, 0.0], [-12.971, 6.115, 0.0], [2.047, 2.346, 43.853]], "species": ["Zr", "Zr", "Zr", "Zr", "Zr", "Zr", "Zr", "Zr", "Zr", "Zr", "Zr", "Zr", "Zr", "Zr", "Zr", "Zr", "Zr", "Zr", "Zr", "Zr", "Zr", "Zr", "Zr", "Zr", "Te", "Zn", "Te", "Zn", "Zr", "Te", "Zn", "Te", "Te", "Zr", "Te", "Zn", "Te", "Zn", "Te", "Te", "Te", "Zn", "Te", "Te", "Zn", "Zn", "Zn", "Te", "Zn", "Zn", "Te", "Zn", "Zn", "Te", "Te", "Te", "Te", "Te", "Te", "Zn", "Zn", "Zn", "Zn", "Te", "Te", "Te", "Te", "Zn", "Zn", "Zn", "Zn", "Te", "Te", "Te", "Te", "Zn", "Zn", "Zn", "Zn", "Te", "Te", "Te", "Te", "Zn", "Zn", "Zn", "Zn", "Te", "Te", "Te", "Te", "Zn", "Zn", "Zn", "Zn", "Te", "Te", "Te", "Te", "Zn", "Zn", "Zn", "Zn", "Zn", "Zn", "Te", "Zn", "Te", "Te", "Zn", "Te", "Zn", "Zn", "Te", "Zn", "Zn", "Te", "Te", "Te", "Zn", "Zn", "Zn", "Te", "Te", "Te", "Zr", "Te", "Te", "Zr", "Te", "Zr", "Zr", "Zr", "Zr", "Zr", "Zr", "Te", "Zr", "Te", "Zr", "Zr", "Zr", "Zr", "Zr", "Zr", "Zr", "Zr", "Zr", "Zr", "Zr", "Zr", "Zr", "Zr", "Zr", "Zr", "Zr", "Zr", "Zr", "Zr", "Zr", "Zr", "Zr", "Zr", "Zr", "Zr", "Zr", "Zr", "Zr", "Zr", "Zr", "Zr", "Zr", "Zr", "Zr", "Zr", "Zr"], "cartesian_positions_angstrom": [[1.796, 5.534, -19.122], [-3.153, 2.551, -19.198], [-10.393, 8.504, -18.914], [-4.597, 8.638, -18.713], [-9.654, 5.511, -18.8], [-3.903, 5.696, -18.84], [-1.592, 7.751, -18.813], [-1.102, 4.632, -18.662], [-6.681, 4.7, -18.614], [-8.246, 10.673, -18.518], [-0.427, 1.497, -18.466], [-7.382, 7.655, -18.324], [0.979, 3.671, -16.675], [0.537, 6.922, -16.692], [-4.489, 3.736, -16.565], [-11.398, 6.72, -16.367], [-6.347, 9.858, -16.173], [3.122, 5.626, -16.103], [-2.837, 8.71, -16.148], [-2.194, 5.794, -16.094], [-8.164, 5.452, -15.974], [-9.028, 8.505, -15.873], [-5.369, 6.748, -15.859], [-1.706, 2.686, -15.388], [0.032, 5.009, -14.241], [1.372, 2.43, -14.195], [-8.242, 10.727, -13.973], [-9.906, 6.444, -13.941], [-0.198, 7.922, -13.929], [-4.675, 9.402, -13.874], [-2.967, 7.289, -13.861], [-3.741, 4.637, -13.856], [-7.19, 6.867, -13.49], [-6.393, 4.1, -13.061], [-2.016, 1.663, -12.16], [-8.63, 12.207, -11.745], [-10.907, 7.696, -11.781], [0.246, 6.139, -11.651], [-1.988, 7.633, -11.506], [-4.387, 4.729, -9.95], [-8.579, 4.728, -9.929], [-2.299, 3.131, -9.867], [0.023, 4.532, -9.68], [-8.657, 10.669, -9.65], [-10.785, 9.144, -9.564], [-6.468, 3.277, -9.372], [-6.334, 9.521, -9.262], [-2.184, 1.594, -7.664], [-4.309, 6.034, -7.627], [-8.628, 6.054, -7.61], [-6.461, 7.602, -7.559], [0.022, 6.134, -7.527], [4.266, 6.15, -7.512], [-10.804, 7.575, -7.513], [-2.17, 7.597, -7.502], [-8.647, 4.586, -5.405], [-4.324, 4.586, -5.405], [-8.647, 10.701, -5.405], [0.0, 4.586, -5.405], [-6.486, 9.172, -5.405], [-6.486, 3.057, -5.405], [2.162, 3.057, -5.405], [-2.162, 3.057, -5.405], [-6.486, 7.643, -3.243], [-2.162, 7.643, -3.243], [-10.809, 7.643, -3.243], [-2.162, 1.529, -3.243], [-8.647, 6.115, -3.243], [-4.324, 6.115, -3.243], [-12.971, 6.115, -3.243], [0.0, 6.115, -3.243], [-8.647, 4.586, -1.081], [-4.324, 4.586, -1.081], [-8.647, 10.701, -1.081], [0.0, 4.586, -1.081], [-6.486, 9.172, -1.081], [-6.486, 3.057, -1.081], [-10.809, 9.172, -1.081], [-2.162, 3.057, -1.081], [-6.486, 7.643, 1.081], [-2.162, 7.643, 1.081], [-10.809, 7.643, 1.081], [-2.162, 1.529, 1.081], [-8.647, 6.115, 1.081], [-4.324, 6.115, 1.081], [-12.971, 6.115, 1.081], [0.0, 6.115, 1.081], [-8.647, 4.586, 3.243], [-4.324, 4.586, 3.243], [-8.647, 10.701, 3.243], [0.0, 4.586, 3.243], [-6.486, 9.172, 3.243], [-6.486, 3.057, 3.243], [-10.809, 9.172, 3.243], [-2.162, 3.057, 3.243], [-6.486, 7.643, 5.405], [-2.162, 7.643, 5.405], [-10.809, 7.643, 5.405], [-2.162, 1.529, 5.405], [-8.647, 6.115, 5.405], [-4.324, 6.115, 5.405], [-12.971, 6.115, 5.405], [0.0, 6.115, 5.405], [-2.191, 3.1, 7.494], [-6.481, 9.222, 7.52], [0.035, 4.531, 7.557], [-2.179, 9.154, 7.559], [-4.362, 4.606, 7.58], [-8.634, 10.728, 7.608], [-10.728, 9.089, 7.613], [-8.643, 4.597, 7.614], [-0.126, 6.51, 9.211], [-12.758, 6.282, 9.64], [-2.11, 1.495, 9.628], [-4.328, 6.154, 9.725], [-8.731, 6.134, 9.755], [-2.232, 7.798, 9.8], [-10.708, 7.812, 9.877], [-6.584, 7.76, 9.866], [-2.124, 3.702, 11.03], [-3.517, 5.494, 11.966], [-5.918, 6.138, 12.137], [-8.745, 4.502, 12.171], [-8.178, 11.328, 12.206], [0.401, 3.839, 12.519], [-6.83, 8.847, 12.661], [-4.915, 3.12, 12.754], [-9.563, 8.005, 13.674], [-2.197, 3.731, 13.811], [2.163, 7.004, 13.901], [-3.014, 9.22, 14.334], [-10.553, 5.243, 14.529], [-4.807, 5.414, 14.618], [-7.598, 6.141, 14.655], [0.618, 1.875, 14.716], [-9.293, 10.748, 14.836], [-2.074, 6.393, 14.914], [0.46, 5.036, 15.194], [-5.699, 8.427, 15.286], [-4.397, 2.232, 15.461], [-9.573, 7.548, 16.715], [-1.988, 1.116, 16.896], [-8.812, 4.522, 17.089], [-2.865, 4.435, 17.019], [-3.52, 7.544, 17.24], [-12.173, 6.293, 17.269], [2.608, 4.273, 17.494], [-5.926, 3.828, 17.254], [-7.386, 9.551, 17.489], [-0.076, 3.223, 17.654], [-6.54, 6.637, 17.612], [-0.603, 6.422, 17.743], [1.295, 5.472, 19.899], [-3.74, 2.522, 19.434], [-4.458, 5.526, 19.691], [-5.263, 8.572, 19.823], [-10.261, 5.473, 19.709], [-10.959, 8.461, 19.8], [-1.597, 4.573, 20.115], [-2.27, 7.757, 20.098], [-7.353, 4.615, 20.043], [-8.132, 7.675, 20.073], [-8.766, 10.69, 20.262], [-0.856, 1.424, 20.047], [-0.292, 6.764, 22.234], [-5.32, 3.672, 22.246], [-6.081, 6.653, 22.362], [-6.734, 9.689, 22.482], [-11.807, 6.633, 22.344], [0.443, 3.585, 22.26], [-3.148, 5.905, 22.573], [-3.846, 8.92, 22.706], [-8.903, 5.793, 22.726], [-9.632, 8.809, 22.794], [2.574, 5.749, 22.802], [-2.445, 2.723, 22.489]]}, "structure_relaxed_in_r2scan": {"lattice_angstrom": [[4.324, 6.115, 0.0], [-12.971, 6.115, 0.0], [2.035, 2.393, 43.789]], "species": ["Zr", "Zr", "Zr", "Zr", "Zr", "Zr", "Zr", "Zr", "Zr", "Zr", "Zr", "Zr", "Zr", "Zr", "Zr", "Zr", "Zr", "Zr", "Zr", "Zr", "Zr", "Zr", "Zr", "Zr", "Te", "Zn", "Te", "Zn", "Zr", "Te", "Zn", "Te", "Te", "Zr", "Te", "Zn", "Te", "Zn", "Te", "Te", "Te", "Zn", "Te", "Te", "Zn", "Zn", "Zn", "Te", "Zn", "Zn", "Te", "Zn", "Zn", "Te", "Te", "Te", "Te", "Te", "Te", "Zn", "Zn", "Zn", "Zn", "Te", "Te", "Te", "Te", "Zn", "Zn", "Zn", "Zn", "Te", "Te", "Te", "Te", "Zn", "Zn", "Zn", "Zn", "Te", "Te", "Te", "Te", "Zn", "Zn", "Zn", "Zn", "Te", "Te", "Te", "Te", "Zn", "Zn", "Zn", "Zn", "Te", "Te", "Te", "Te", "Zn", "Zn", "Zn", "Zn", "Zn", "Zn", "Te", "Zn", "Te", "Te", "Zn", "Te", "Zn", "Zn", "Te", "Zn", "Zn", "Te", "Te", "Te", "Zn", "Zn", "Zn", "Te", "Te", "Te", "Zr", "Te", "Te", "Zr", "Te", "Zr", "Zr", "Zr", "Zr", "Zr", "Zr", "Te", "Zr", "Te", "Zr", "Zr", "Zr", "Zr", "Zr", "Zr", "Zr", "Zr", "Zr", "Zr", "Zr", "Zr", "Zr", "Zr", "Zr", "Zr", "Zr", "Zr", "Zr", "Zr", "Zr", "Zr", "Zr", "Zr", "Zr", "Zr", "Zr", "Zr", "Zr", "Zr", "Zr", "Zr", "Zr", "Zr", "Zr", "Zr", "Zr"], "cartesian_positions_angstrom": [[1.83, 5.444, -19.108], [-3.11, 2.415, -19.087], [-10.43, 8.388, -18.976], [-4.698, 8.506, -18.723], [-9.718, 5.412, -18.878], [-3.958, 5.541, -18.836], [-1.654, 7.651, -18.793], [-1.098, 4.551, -18.685], [-6.747, 4.585, -18.633], [-8.232, 10.599, -18.477], [-0.344, 1.374, -18.468], [-7.45, 7.574, -18.415], [0.971, 3.552, -16.683], [0.458, 6.778, -16.712], [-4.56, 3.575, -16.585], [-11.314, 6.624, -16.288], [-6.282, 9.72, -16.158], [3.03, 5.648, -16.071], [-3.014, 8.8, -16.118], [-2.28, 5.841, -16.117], [-8.255, 5.656, -16.021], [-9.134, 8.661, -16.013], [-5.348, 6.56, -16.048], [-1.748, 2.651, -15.567], [0.042, 4.944, -14.273], [1.372, 2.418, -14.167], [-8.205, 10.771, -14.023], [-9.629, 6.621, -13.834], [-0.291, 7.858, -14.026], [-4.675, 9.845, -13.762], [-3.171, 7.364, -13.859], [-3.682, 4.525, -13.93], [-6.887, 6.998, -13.564], [-6.329, 4.124, -13.102], [-2.01, 1.643, -12.199], [-8.626, 12.202, -11.792], [-10.877, 7.682, -11.767], [0.211, 6.178, -11.703], [-2.047, 7.661, -11.52], [-4.365, 4.73, -9.94], [-8.566, 4.737, -9.882], [-2.291, 3.106, -9.916], [0.007, 4.558, -9.706], [-8.642, 10.671, -9.667], [-10.803, 9.176, -9.584], [-6.447, 3.266, -9.41], [-6.324, 9.532, -9.24], [-2.175, 1.599, -7.659], [-4.283, 6.03, -7.648], [-8.637, 6.065, -7.614], [-6.454, 7.597, -7.542], [0.031, 6.135, -7.554], [4.27, 6.152, -7.539], [-10.805, 7.599, -7.514], [-2.158, 7.614, -7.498], [-8.647, 4.586, -5.405], [-4.324, 4.586, -5.405], [-8.647, 10.701, -5.405], [0.0, 4.586, -5.405], [-6.486, 9.172, -5.405], [-6.486, 3.057, -5.405], [2.162, 3.057, -5.405], [-2.162, 3.057, -5.405], [-6.486, 7.643, -3.243], [-2.162, 7.643, -3.243], [-10.809, 7.643, -3.243], [-2.162, 1.529, -3.243], [-8.647, 6.115, -3.243], [-4.324, 6.115, -3.243], [-12.971, 6.115, -3.243], [0.0, 6.115, -3.243], [-8.647, 4.586, -1.081], [-4.324, 4.586, -1.081], [-8.647, 10.701, -1.081], [0.0, 4.586, -1.081], [-6.486, 9.172, -1.081], [-6.486, 3.057, -1.081], [-10.809, 9.172, -1.081], [-2.162, 3.057, -1.081], [-6.486, 7.643, 1.081], [-2.162, 7.643, 1.081], [-10.809, 7.643, 1.081], [-2.162, 1.529, 1.081], [-8.647, 6.115, 1.081], [-4.324, 6.115, 1.081], [-12.971, 6.115, 1.081], [0.0, 6.115, 1.081], [-8.647, 4.586, 3.243], [-4.324, 4.586, 3.243], [-8.647, 10.701, 3.243], [0.0, 4.586, 3.243], [-6.486, 9.172, 3.243], [-6.486, 3.057, 3.243], [-10.809, 9.172, 3.243], [-2.162, 3.057, 3.243], [-6.486, 7.643, 5.405], [-2.162, 7.643, 5.405], [-10.809, 7.643, 5.405], [-2.162, 1.529, 5.405], [-8.647, 6.115, 5.405], [-4.324, 6.115, 5.405], [-12.971, 6.115, 5.405], [0.0, 6.115, 5.405], [-2.204, 3.124, 7.5], [-6.477, 9.198, 7.565], [0.041, 4.548, 7.555], [-2.148, 9.178, 7.557], [-4.35, 4.654, 7.59], [-8.62, 10.74, 7.604], [-10.711, 9.106, 7.61], [-8.636, 4.594, 7.597], [-0.138, 6.542, 9.207], [-12.78, 6.311, 9.649], [-2.123, 1.545, 9.633], [-4.299, 6.112, 9.847], [-8.729, 6.153, 9.736], [-2.242, 7.822, 9.762], [-10.709, 7.821, 9.851], [-6.592, 7.772, 9.897], [-2.056, 3.78, 11.019], [-3.531, 5.381, 12.038], [-5.837, 6.202, 12.151], [-8.733, 4.439, 12.213], [-8.174, 11.373, 12.2], [0.391, 3.83, 12.461], [-6.869, 8.843, 12.706], [-4.893, 3.089, 12.762], [-9.562, 7.992, 13.662], [-2.121, 3.664, 13.879], [2.149, 6.958, 13.882], [-2.969, 9.246, 14.407], [-10.554, 5.198, 14.554], [-4.832, 5.32, 14.699], [-7.597, 6.129, 14.675], [0.612, 1.82, 14.654], [-9.313, 10.726, 14.798], [-2.119, 6.37, 14.959], [0.453, 4.983, 15.186], [-5.656, 8.397, 15.278], [-4.395, 2.184, 15.473], [-9.662, 7.575, 16.66], [-2.01, 1.103, 16.851], [-8.842, 4.566, 17.11], [-2.864, 4.365, 17.042], [-3.521, 7.531, 17.328], [-12.207, 6.208, 17.184], [2.683, 4.292, 17.544], [-5.934, 3.791, 17.283], [-7.388, 9.509, 17.457], [-0.073, 3.16, 17.522], [-6.547, 6.591, 17.634], [-0.587, 6.339, 17.722], [1.263, 5.414, 19.914], [-3.795, 2.502, 19.423], [-4.445, 5.518, 19.718], [-5.274, 8.569, 19.755], [-10.261, 5.451, 19.76], [-11.058, 8.467, 19.728], [-1.593, 4.503, 20.089], [-2.272, 7.672, 20.174], [-7.351, 4.552, 20.026], [-8.218, 7.642, 19.883], [-8.772, 10.634, 20.268], [-0.92, 1.378, 19.978], [-0.315, 6.715, 22.24], [-5.372, 3.683, 22.23], [-6.099, 6.656, 22.221], [-6.804, 9.627, 22.363], [-11.858, 6.623, 22.252], [0.393, 3.566, 22.248], [-3.142, 5.802, 22.642], [-3.884, 8.839, 22.684], [-8.894, 5.733, 22.711], [-9.67, 8.708, 22.662], [2.574, 5.712, 22.763], [-2.477, 2.677, 22.427]]}}, {"contact_face": "(10-11)", "contact_strains_percent": [6.6, 4.2], "area_angstrom2": 105.8, "formula": "Te48Zn41Zr55", "electron_barrier_eV": 1.13, "hole_barrier_eV": 0.83, "interface_energy_J_per_m2": -0.4, "rough_electron_barriers_at_the_semiconductors_upper_and_lower_faces_from_the_field_in_its_middle_eV": [1.46, 0.79], "depth_of_the_deepest_atom_whose_bonding_differs_from_the_bulks_angstrom": 4.2, "k_mesh": [4, 4, 1], "largest_force_eV_per_angstrom": 0.046, "relaxation_settled": true, "thickest_mixed_layer_angstrom": 2.9, "contact_atoms": 55, "contact_atoms_over_3.6_angstrom_from_the_semiconductors": 24, "structure_from_the_learned_potential": {"lattice_angstrom": [[8.647, 6.115, 0.0], [-8.647, 6.115, 0.0], [-5.207, -0.758, 36.087]], "species": ["Zr", "Zr", "Zr", "Zr", "Zr", "Zr", "Zr", "Zr", "Zr", "Zr", "Te", "Zr", "Zr", "Zn", "Zr", "Te", "Zr", "Te", "Zn", "Te", "Zr", "Zn", "Te", "Zn", "Te", "Te", "Zn", "Te", "Te", "Te", "Te", "Zn", "Zn", "Te", "Zn", "Zn", "Te", "Te", "Te", "Te", "Zn", "Zn", "Zn", "Zn", "Te", "Te", "Te", "Te", "Zn", "Zn", "Zn", "Zn", "Te", "Te", "Te", "Te", "Zn", "Zn", "Zn", "Zn", "Te", "Te", "Te", "Te", "Zn", "Zn", "Zn", "Zn", "Te", "Te", "Te", "Te", "Zn", "Zn", "Zn", "Zn", "Te", "Te", "Te", "Te", "Zn", "Zn", "Zn", "Zn", "Zn", "Zn", "Te", "Zn", "Te", "Zn", "Te", "Te", "Zn", "Zn", "Te", "Te", "Te", "Te", "Zn", "Te", "Te", "Te", "Te", "Zn", "Zr", "Zr", "Zr", "Zr", "Zr", "Zr", "Zr", "Zr", "Zr", "Zr", "Zr", "Zr", "Zr", "Zr", "Zr", "Zr", "Zr", "Zr", "Zr", "Zr", "Zr", "Zr", "Zr", "Zr", "Zr", "Zr", "Zr", "Zr", "Zr", "Zr", "Zr", "Zr", "Zr", "Zr", "Zr", "Zr", "Zr", "Zr", "Zr", "Zr"], "cartesian_positions_angstrom": [[4.272, 2.71, -14.527], [2.369, 8.771, -14.818], [-0.849, 8.534, -14.934], [-2.749, 2.925, -14.565], [0.898, 2.966, -14.577], [4.262, 6.25, -13.616], [-2.878, 6.098, -13.939], [0.985, 6.043, -13.968], [7.714, 6.636, -13.774], [-6.26, 6.279, -13.724], [6.347, 4.212, -13.105], [-4.764, 4.013, -12.301], [0.683, 9.912, -12.372], [-4.423, 7.399, -11.941], [-0.95, 4.131, -12.2], [-0.938, 7.204, -12.071], [2.55, 4.046, -11.902], [5.851, 7.944, -11.774], [2.33, 7.578, -12.01], [0.783, 1.756, -11.819], [-6.255, 6.086, -10.24], [2.225, 9.055, -9.937], [4.444, 4.92, -9.893], [4.251, 2.304, -9.69], [0.385, 4.537, -9.606], [-4.082, 4.446, -9.411], [-1.703, 2.975, -9.466], [-0.008, 10.669, -9.639], [-2.196, 7.828, -7.743], [2.128, 7.711, -7.625], [-6.44, 7.678, -7.687], [4.195, 6.094, -7.571], [-0.073, 6.22, -7.56], [6.497, 7.543, -7.479], [8.709, 6.121, -7.492], [-4.215, 6.25, -7.367], [-4.324, 4.586, -5.405], [0.0, 10.701, -5.405], [0.0, 4.586, -5.405], [4.324, 4.586, -5.405], [-2.162, 9.172, -5.405], [2.162, 3.057, -5.405], [2.162, 9.172, -5.405], [-2.162, 3.057, -5.405], [-2.162, 7.643, -3.243], [2.162, 1.529, -3.243], [2.162, 7.643, -3.243], [-2.162, 1.529, -3.243], [-8.647, 6.115, -3.243], [4.324, 6.115, -3.243], [-4.324, 6.115, -3.243], [0.0, 6.115, -3.243], [0.0, 10.701, -1.081], [4.324, 4.586, -1.081], [-4.324, 4.586, -1.081], [0.0, 4.586, -1.081], [2.162, 3.057, -1.081], [-2.162, 3.057, -1.081], [-2.162, 9.172, -1.081], [2.162, 9.172, -1.081], [2.162, 1.529, 1.081], [-2.162, 1.529, 1.081], [-2.162, 7.643, 1.081], [2.162, 7.643, 1.081], [4.324, 6.115, 1.081], [0.0, 6.115, 1.081], [-8.647, 6.115, 1.081], [-4.324, 6.115, 1.081], [4.324, 4.586, 3.243], [0.0, 4.586, 3.243], [0.0, 10.701, 3.243], [-4.324, 4.586, 3.243], [-2.162, 3.057, 3.243], [2.162, 9.172, 3.243], [2.162, 3.057, 3.243], [-2.162, 9.172, 3.243], [-2.162, 1.529, 5.405], [2.162, 7.643, 5.405], [2.162, 1.529, 5.405], [-2.162, 7.643, 5.405], [0.0, 6.115, 5.405], [-4.324, 6.115, 5.405], [4.324, 6.115, 5.405], [0.0, 0.0, 5.405], [2.377, 3.234, 7.4], [-2.168, 9.437, 7.382], [0.011, 4.475, 7.466], [1.947, 9.243, 7.483], [-4.348, 4.449, 7.504], [-2.137, 2.929, 7.641], [-0.02, 10.884, 7.675], [4.367, 4.828, 7.703], [-4.434, 6.209, 9.34], [-0.122, 6.098, 9.421], [-2.226, 7.691, 9.573], [-1.904, 1.496, 9.899], [1.915, 7.71, 9.754], [2.264, 1.812, 9.686], [4.295, 7.028, 10.964], [-0.549, 4.643, 11.706], [-4.377, 4.779, 11.701], [5.553, 4.387, 11.754], [0.646, 10.885, 11.68], [2.817, 4.312, 12.138], [-0.92, 8.463, 12.172], [-4.369, 7.883, 11.938], [-2.61, 2.575, 12.486], [0.817, 2.093, 12.178], [2.494, 8.665, 12.517], [-2.447, 6.057, 13.505], [1.184, 6.078, 13.626], [4.209, 6.314, 13.763], [7.344, 6.006, 13.445], [-6.225, 6.039, 13.615], [-2.83, 9.542, 14.624], [2.568, 3.327, 14.707], [-0.689, 3.862, 14.719], [0.544, 10.006, 14.673], [-4.304, 3.984, 14.833], [-0.695, 7.506, 15.284], [-4.373, 7.0, 15.792], [5.956, 7.725, 15.852], [0.507, 1.251, 15.394], [2.588, 7.893, 15.947], [-2.121, 5.382, 16.983], [-6.536, 5.14, 16.962], [1.062, 5.342, 16.887], [4.216, 5.197, 16.901], [-1.215, 11.314, 16.853], [-2.786, 8.661, 17.819], [2.553, 2.53, 17.854], [0.372, 8.753, 17.802], [4.403, 9.428, 17.92], [-0.598, 2.79, 17.762], [-0.793, 6.586, 19.498], [-4.348, 6.284, 18.985], [2.599, 6.956, 19.193], [5.896, 6.861, 19.19], [-8.092, 6.587, 19.27], [-1.215, 10.296, 19.933], [4.173, 4.263, 20.044], [2.326, 10.205, 19.959], [-2.288, 4.031, 20.025], [0.975, 4.231, 20.022]]}, "structure_relaxed_in_r2scan": {"lattice_angstrom": [[8.647, 6.115, 0.0], [-8.647, 6.115, 0.0], [-5.221, -0.878, 36.174]], "species": ["Zr", "Zr", "Zr", "Zr", "Zr", "Zr", "Zr", "Zr", "Zr", "Zr", "Te", "Zr", "Zr", "Zn", "Zr", "Te", "Zr", "Te", "Zn", "Te", "Zr", "Zn", "Te", "Zn", "Te", "Te", "Zn", "Te", "Te", "Te", "Te", "Zn", "Zn", "Te", "Zn", "Zn", "Te", "Te", "Te", "Te", "Zn", "Zn", "Zn", "Zn", "Te", "Te", "Te", "Te", "Zn", "Zn", "Zn", "Zn", "Te", "Te", "Te", "Te", "Zn", "Zn", "Zn", "Zn", "Te", "Te", "Te", "Te", "Zn", "Zn", "Zn", "Zn", "Te", "Te", "Te", "Te", "Zn", "Zn", "Zn", "Zn", "Te", "Te", "Te", "Te", "Zn", "Zn", "Zn", "Zn", "Zn", "Zn", "Te", "Zn", "Te", "Zn", "Te", "Te", "Zn", "Zn", "Te", "Te", "Te", "Te", "Zn", "Te", "Te", "Te", "Te", "Zn", "Zr", "Zr", "Zr", "Zr", "Zr", "Zr", "Zr", "Zr", "Zr", "Zr", "Zr", "Zr", "Zr", "Zr", "Zr", "Zr", "Zr", "Zr", "Zr", "Zr", "Zr", "Zr", "Zr", "Zr", "Zr", "Zr", "Zr", "Zr", "Zr", "Zr", "Zr", "Zr", "Zr", "Zr", "Zr", "Zr", "Zr", "Zr", "Zr", "Zr"], "cartesian_positions_angstrom": [[4.17, 2.829, -14.614], [2.279, 8.892, -14.86], [-0.86, 8.6, -14.935], [-2.742, 3.033, -14.491], [1.005, 3.012, -14.647], [4.251, 6.444, -13.729], [-2.87, 6.173, -13.92], [1.033, 6.136, -13.996], [7.767, 6.711, -13.821], [-6.15, 6.306, -13.837], [6.303, 4.32, -13.189], [-4.804, 3.97, -12.293], [0.719, 9.912, -12.414], [-4.48, 7.549, -11.983], [-0.886, 4.172, -12.228], [-0.903, 7.231, -12.027], [2.599, 4.167, -11.934], [5.891, 7.963, -11.744], [2.333, 7.544, -11.984], [0.91, 1.795, -11.884], [-6.216, 6.051, -10.324], [2.22, 9.033, -9.936], [4.453, 4.916, -9.849], [4.21, 2.321, -9.673], [0.428, 4.54, -9.607], [-4.039, 4.46, -9.454], [-1.638, 2.97, -9.475], [0.018, 10.684, -9.652], [-2.221, 7.817, -7.734], [2.119, 7.717, -7.605], [-6.435, 7.671, -7.687], [4.185, 6.11, -7.558], [-0.086, 6.225, -7.579], [6.506, 7.555, -7.481], [8.712, 6.114, -7.505], [-4.242, 6.234, -7.379], [-4.324, 4.586, -5.405], [0.0, 10.701, -5.405], [0.0, 4.586, -5.405], [4.324, 4.586, -5.405], [-2.162, 9.172, -5.405], [2.162, 3.057, -5.405], [2.162, 9.172, -5.405], [-2.162, 3.057, -5.405], [-2.162, 7.643, -3.243], [2.162, 1.529, -3.243], [2.162, 7.643, -3.243], [-2.162, 1.529, -3.243], [-8.647, 6.115, -3.243], [4.324, 6.115, -3.243], [-4.324, 6.115, -3.243], [0.0, 6.115, -3.243], [0.0, 10.701, -1.081], [4.324, 4.586, -1.081], [-4.324, 4.586, -1.081], [0.0, 4.586, -1.081], [2.162, 3.057, -1.081], [-2.162, 3.057, -1.081], [-2.162, 9.172, -1.081], [2.162, 9.172, -1.081], [2.162, 1.529, 1.081], [-2.162, 1.529, 1.081], [-2.162, 7.643, 1.081], [2.162, 7.643, 1.081], [4.324, 6.115, 1.081], [0.0, 6.115, 1.081], [-8.647, 6.115, 1.081], [-4.324, 6.115, 1.081], [4.324, 4.586, 3.243], [0.0, 4.586, 3.243], [0.0, 10.701, 3.243], [-4.324, 4.586, 3.243], [-2.162, 3.057, 3.243], [2.162, 9.172, 3.243], [2.162, 3.057, 3.243], [-2.162, 9.172, 3.243], [-2.162, 1.529, 5.405], [2.162, 7.643, 5.405], [2.162, 1.529, 5.405], [-2.162, 7.643, 5.405], [0.0, 6.115, 5.405], [-4.324, 6.115, 5.405], [4.324, 6.115, 5.405], [0.0, 0.0, 5.405], [2.387, 3.198, 7.446], [-2.159, 9.457, 7.358], [0.025, 4.467, 7.454], [1.948, 9.237, 7.523], [-4.354, 4.467, 7.509], [-2.145, 2.954, 7.66], [-0.017, 10.892, 7.663], [4.365, 4.812, 7.673], [-4.398, 6.233, 9.346], [-0.1, 6.128, 9.382], [-2.188, 7.731, 9.552], [-1.958, 1.537, 9.927], [1.966, 7.696, 9.788], [2.192, 1.744, 9.709], [4.276, 6.99, 11.005], [-0.563, 4.825, 11.754], [-4.342, 4.807, 11.77], [5.603, 4.397, 11.727], [0.646, 10.796, 11.69], [3.022, 4.316, 12.317], [-0.863, 8.288, 12.208], [-4.355, 7.858, 11.868], [-2.56, 2.61, 12.533], [0.933, 2.297, 12.281], [2.528, 8.643, 12.602], [-2.487, 6.132, 13.638], [1.294, 6.01, 13.697], [4.332, 6.423, 13.801], [7.372, 6.017, 13.428], [-6.238, 6.096, 13.599], [-2.791, 9.487, 14.551], [2.492, 3.344, 14.856], [-0.665, 3.92, 14.777], [0.533, 10.046, 14.71], [-4.366, 4.045, 14.917], [-0.627, 7.471, 15.381], [-4.377, 7.002, 15.891], [5.877, 7.847, 16.021], [0.446, 1.289, 15.333], [2.633, 7.87, 16.042], [-2.111, 5.268, 17.064], [-6.649, 5.308, 17.022], [1.051, 5.326, 16.997], [4.207, 5.124, 16.794], [-1.277, 11.429, 16.776], [-2.725, 8.747, 17.716], [2.573, 2.555, 17.976], [0.443, 8.861, 17.764], [4.293, 9.503, 17.993], [-0.564, 2.649, 17.8], [-0.798, 6.79, 19.499], [-4.366, 6.325, 18.955], [2.619, 6.887, 19.198], [5.851, 6.807, 19.129], [-8.095, 6.561, 19.457], [-1.171, 10.212, 19.939], [4.205, 4.301, 19.97], [2.337, 10.154, 20.087], [-2.264, 4.208, 20.014], [0.884, 4.236, 20.047]]}}, {"contact_face": "(0001)", "contact_strains_percent": [6.1, -0.5], "area_angstrom2": 105.8, "formula": "Te50Zn44Zr67", "electron_barrier_eV": 0.8, "hole_barrier_eV": 1.16, "interface_energy_J_per_m2": -0.1, "depth_of_the_deepest_atom_whose_bonding_differs_from_the_bulks_angstrom": 4.5, "k_mesh": [4, 2, 1], "largest_force_eV_per_angstrom": 0.099, "relaxation_settled": true, "thickest_mixed_layer_angstrom": 3.1, "contact_atoms": 67, "contact_atoms_over_3.6_angstrom_from_the_semiconductors": 37, "structure_from_the_learned_potential": {"lattice_angstrom": [[8.647, 0.0, 0.0], [0.0, 12.229, 0.0], [-0.874, 0.253, 40.027]], "species": ["Zr", "Zr", "Zr", "Zr", "Zr", "Zr", "Zr", "Zr", "Zr", "Zr", "Zr", "Zr", "Te", "Zr", "Zr", "Zr", "Zr", "Zr", "Zr", "Zr", "Zr", "Zr", "Te", "Te", "Te", "Zn", "Te", "Zn", "Te", "Zr", "Zr", "Te", "Te", "Zn", "Zn", "Te", "Te", "Zn", "Zn", "Te", "Zn", "Te", "Zn", "Te", "Te", "Te", "Te", "Zn", "Zn", "Zn", "Zn", "Te", "Te", "Te", "Te", "Zn", "Zn", "Zn", "Zn", "Te", "Te", "Te", "Te", "Zn", "Zn", "Zn", "Zn", "Te", "Te", "Te", "Te", "Zn", "Zn", "Zn", "Zn", "Te", "Te", "Te", "Te", "Zn", "Zn", "Zn", "Zn", "Te", "Te", "Te", "Te", "Zn", "Zn", "Zn", "Zn", "Te", "Zn", "Zn", "Te", "Zn", "Zn", "Te", "Te", "Zn", "Zn", "Te", "Zn", "Te", "Zn", "Te", "Te", "Te", "Te", "Te", "Zr", "Zn", "Zn", "Zn", "Te", "Te", "Zn", "Zr", "Zr", "Zr", "Zr", "Zr", "Zr", "Zr", "Te", "Zr", "Zr", "Zr", "Zr", "Zr", "Zr", "Zr", "Zr", "Zr", "Zr", "Zr", "Zr", "Zr", "Zr", "Zr", "Zr", "Zr", "Zr", "Zr", "Zr", "Zr", "Zr", "Zr", "Zr", "Zr", "Zr", "Zr", "Zr", "Zr", "Zr", "Zr", "Zr", "Zr", "Zr", "Zr", "Zr"], "cartesian_positions_angstrom": [[6.225, 1.265, -15.754], [4.707, 6.726, -15.442], [2.279, 9.075, -15.498], [3.436, 3.77, -15.415], [2.49, -0.012, -15.362], [6.582, 4.358, -15.314], [0.523, 2.54, -15.339], [8.233, 11.018, -15.287], [7.591, 8.118, -15.272], [5.088, 10.301, -15.314], [1.462, 6.046, -14.914], [3.989, 1.729, -13.452], [6.212, 12.09, -13.178], [3.929, 8.089, -13.077], [7.55, 6.124, -12.936], [7.066, 2.638, -12.899], [0.86, 8.959, -12.847], [0.481, 0.245, -12.778], [4.387, 4.817, -12.564], [3.519, 10.921, -12.499], [1.348, 3.444, -12.505], [6.762, 9.417, -12.404], [1.783, 6.287, -11.954], [2.568, 1.186, -11.04], [5.631, 7.13, -11.009], [5.292, 2.42, -10.799], [7.66, 4.291, -10.577], [2.428, 9.06, -10.429], [0.002, 10.711, -10.308], [8.442, 7.331, -10.012], [8.591, 1.621, -9.941], [4.44, 10.754, -9.675], [3.967, 4.374, -9.541], [6.458, 9.259, -9.339], [1.391, 4.054, -9.165], [2.269, 7.869, -7.8], [6.419, 1.612, -7.734], [0.468, 5.804, -7.684], [4.353, 6.138, -7.594], [1.99, 1.553, -7.559], [4.231, 0.062, -7.535], [6.706, 7.475, -7.427], [8.502, 0.066, -7.365], [0.0, 10.701, -5.405], [0.0, 4.586, -5.405], [4.324, 10.701, -5.405], [4.324, 4.586, -5.405], [2.162, 3.057, -5.405], [2.162, 9.172, -5.405], [6.486, 3.057, -5.405], [6.486, 9.172, -5.405], [2.162, 1.529, -3.243], [2.162, 7.643, -3.243], [6.486, 1.529, -3.243], [6.486, 7.643, -3.243], [4.324, 6.115, -3.243], [4.324, 0.0, -3.243], [0.0, 6.115, -3.243], [0.0, 0.0, -3.243], [4.324, 4.586, -1.081], [4.324, 10.701, -1.081], [0.0, 4.586, -1.081], [0.0, 10.701, -1.081], [6.486, 9.172, -1.081], [6.486, 3.057, -1.081], [2.162, 9.172, -1.081], [2.162, 3.057, -1.081], [6.486, 7.643, 1.081], [6.486, 1.529, 1.081], [2.162, 7.643, 1.081], [2.162, 1.529, 1.081], [0.0, 0.0, 1.081], [0.0, 6.115, 1.081], [4.324, 0.0, 1.081], [4.324, 6.115, 1.081], [0.0, 10.701, 3.243], [0.0, 4.586, 3.243], [4.324, 10.701, 3.243], [4.324, 4.586, 3.243], [2.162, 3.057, 3.243], [2.162, 9.172, 3.243], [6.486, 3.057, 3.243], [6.486, 9.172, 3.243], [2.162, 1.529, 5.405], [2.162, 7.643, 5.405], [6.486, 1.529, 5.405], [6.486, 7.643, 5.405], [4.324, 6.115, 5.405], [4.324, 0.0, 5.405], [0.0, 6.115, 5.405], [0.0, 0.0, 5.405], [0.04, 4.48, 7.457], [2.143, 9.284, 7.476], [6.466, 9.24, 7.501], [4.317, 4.522, 7.535], [2.182, 2.963, 7.578], [6.495, 3.019, 7.589], [8.615, 10.761, 7.625], [4.321, 10.756, 7.657], [0.106, 6.043, 9.5], [4.261, 6.17, 9.532], [2.144, 7.734, 9.632], [4.258, 0.276, 9.656], [6.58, 7.481, 9.59], [0.104, 0.196, 9.682], [6.5, 1.63, 9.863], [2.154, 1.767, 9.877], [8.522, 4.459, 11.746], [3.456, 5.259, 12.056], [0.345, 10.897, 12.091], [6.239, 6.082, 12.245], [8.371, 8.111, 12.474], [2.359, 8.076, 12.305], [6.214, 2.84, 12.353], [4.22, 12.15, 12.491], [5.438, 8.887, 12.673], [7.982, 1.419, 13.732], [0.998, 5.97, 14.096], [1.918, 12.294, 14.178], [7.213, 10.952, 14.412], [4.182, 3.873, 14.492], [3.909, 7.033, 14.542], [1.208, 9.23, 14.618], [7.227, 4.177, 14.637], [1.424, 2.92, 14.699], [5.456, 1.254, 14.703], [4.156, 10.271, 14.864], [6.96, 7.722, 14.882], [8.489, 0.868, 16.561], [3.147, 1.718, 16.934], [1.606, 7.404, 17.018], [2.145, 10.861, 17.09], [4.744, 8.44, 17.206], [7.881, 9.597, 17.181], [0.914, 4.248, 17.209], [5.618, 11.892, 17.162], [4.08, 5.352, 17.136], [6.033, 2.931, 17.241], [7.204, 6.084, 17.224], [4.976, 1.426, 19.837], [1.894, 0.548, 19.567], [7.569, 11.636, 19.514], [5.966, 5.008, 19.678], [2.865, 3.673, 19.548], [8.252, 2.593, 19.457], [6.659, 8.206, 19.726], [3.462, 7.032, 19.681], [0.387, 6.069, 19.728], [4.296, 10.432, 19.52], [1.235, 9.265, 19.645], [2.973, 1.87, 22.31], [8.487, 0.75, 22.144], [5.556, 11.605, 22.092], [3.972, 5.05, 22.096], [0.776, 4.126, 22.093], [6.456, 3.132, 21.962], [4.66, 8.569, 22.143], [1.585, 7.292, 22.25], [7.069, 6.326, 22.393], [2.414, 10.874, 22.045], [7.968, 9.635, 22.1]]}, "structure_relaxed_in_r2scan": {"lattice_angstrom": [[8.647, 0.0, 0.0], [0.0, 12.229, 0.0], [-0.912, 0.195, 39.941]], "species": ["Zr", "Zr", "Zr", "Zr", "Zr", "Zr", "Zr", "Zr", "Zr", "Zr", "Zr", "Zr", "Te", "Zr", "Zr", "Zr", "Zr", "Zr", "Zr", "Zr", "Zr", "Zr", "Te", "Te", "Te", "Zn", "Te", "Zn", "Te", "Zr", "Zr", "Te", "Te", "Zn", "Zn", "Te", "Te", "Zn", "Zn", "Te", "Zn", "Te", "Zn", "Te", "Te", "Te", "Te", "Zn", "Zn", "Zn", "Zn", "Te", "Te", "Te", "Te", "Zn", "Zn", "Zn", "Zn", "Te", "Te", "Te", "Te", "Zn", "Zn", "Zn", "Zn", "Te", "Te", "Te", "Te", "Zn", "Zn", "Zn", "Zn", "Te", "Te", "Te", "Te", "Zn", "Zn", "Zn", "Zn", "Te", "Te", "Te", "Te", "Zn", "Zn", "Zn", "Zn", "Te", "Zn", "Zn", "Te", "Zn", "Zn", "Te", "Te", "Zn", "Zn", "Te", "Zn", "Te", "Zn", "Te", "Te", "Te", "Te", "Te", "Zr", "Zn", "Zn", "Zn", "Te", "Te", "Zn", "Zr", "Zr", "Zr", "Zr", "Zr", "Zr", "Zr", "Te", "Zr", "Zr", "Zr", "Zr", "Zr", "Zr", "Zr", "Zr", "Zr", "Zr", "Zr", "Zr", "Zr", "Zr", "Zr", "Zr", "Zr", "Zr", "Zr", "Zr", "Zr", "Zr", "Zr", "Zr", "Zr", "Zr", "Zr", "Zr", "Zr", "Zr", "Zr", "Zr", "Zr", "Zr", "Zr", "Zr"], "cartesian_positions_angstrom": [[6.249, 1.281, -15.721], [4.744, 6.756, -15.366], [2.246, 9.108, -15.39], [3.489, 3.791, -15.394], [2.45, 0.053, -15.307], [6.628, 4.36, -15.325], [0.566, 2.581, -15.397], [8.224, 11.032, -15.277], [7.643, 8.16, -15.26], [5.052, 10.268, -15.286], [1.491, 5.99, -14.874], [3.991, 1.759, -13.4], [6.18, 12.084, -13.148], [3.883, 8.078, -13.018], [7.522, 6.142, -12.949], [7.062, 2.647, -12.867], [0.84, 8.916, -12.783], [0.459, 0.222, -12.75], [4.409, 4.807, -12.561], [3.477, 10.947, -12.548], [1.335, 3.403, -12.495], [6.736, 9.387, -12.437], [1.767, 6.239, -11.926], [2.564, 1.171, -11.012], [5.615, 7.147, -10.96], [5.424, 2.283, -10.672], [7.64, 4.333, -10.59], [2.508, 9.022, -10.4], [0.035, 10.662, -10.275], [8.471, 7.435, -10.028], [8.48, 1.567, -10.049], [4.459, 10.797, -9.68], [4.004, 4.318, -9.525], [6.456, 9.283, -9.291], [1.437, 3.899, -9.222], [2.243, 7.844, -7.785], [6.41, 1.618, -7.69], [0.482, 5.718, -7.765], [4.334, 6.142, -7.633], [1.97, 1.551, -7.529], [4.225, 0.088, -7.533], [6.697, 7.449, -7.4], [8.483, 0.011, -7.461], [0.0, 10.701, -5.405], [0.0, 4.586, -5.405], [4.324, 10.701, -5.405], [4.324, 4.586, -5.405], [2.162, 3.057, -5.405], [2.162, 9.172, -5.405], [6.486, 3.057, -5.405], [6.486, 9.172, -5.405], [2.162, 1.529, -3.243], [2.162, 7.643, -3.243], [6.486, 1.529, -3.243], [6.486, 7.643, -3.243], [4.324, 6.115, -3.243], [4.324, 0.0, -3.243], [0.0, 6.115, -3.243], [0.0, 0.0, -3.243], [4.324, 4.586, -1.081], [4.324, 10.701, -1.081], [0.0, 4.586, -1.081], [0.0, 10.701, -1.081], [6.486, 9.172, -1.081], [6.486, 3.057, -1.081], [2.162, 9.172, -1.081], [2.162, 3.057, -1.081], [6.486, 7.643, 1.081], [6.486, 1.529, 1.081], [2.162, 7.643, 1.081], [2.162, 1.529, 1.081], [0.0, 0.0, 1.081], [0.0, 6.115, 1.081], [4.324, 0.0, 1.081], [4.324, 6.115, 1.081], [0.0, 10.701, 3.243], [0.0, 4.586, 3.243], [4.324, 10.701, 3.243], [4.324, 4.586, 3.243], [2.162, 3.057, 3.243], [2.162, 9.172, 3.243], [6.486, 3.057, 3.243], [6.486, 9.172, 3.243], [2.162, 1.529, 5.405], [2.162, 7.643, 5.405], [6.486, 1.529, 5.405], [6.486, 7.643, 5.405], [4.324, 6.115, 5.405], [4.324, 0.0, 5.405], [0.0, 6.115, 5.405], [0.0, 0.0, 5.405], [0.049, 4.5, 7.458], [2.139, 9.271, 7.51], [6.463, 9.223, 7.538], [4.319, 4.537, 7.538], [2.182, 2.968, 7.593], [6.503, 3.044, 7.6], [8.613, 10.759, 7.618], [4.319, 10.759, 7.66], [0.134, 6.064, 9.518], [4.255, 6.186, 9.558], [2.161, 7.76, 9.668], [4.255, 0.288, 9.668], [6.596, 7.477, 9.616], [0.084, 0.208, 9.679], [6.492, 1.648, 9.846], [2.141, 1.766, 9.874], [8.52, 4.5, 11.75], [3.442, 5.297, 12.1], [0.409, 10.942, 12.098], [6.245, 6.104, 12.295], [8.326, 8.216, 12.603], [2.332, 8.197, 12.362], [6.237, 2.781, 12.363], [4.257, 12.167, 12.491], [5.44, 8.898, 12.645], [8.002, 1.373, 13.751], [0.972, 6.025, 14.145], [1.96, 12.302, 14.22], [7.234, 10.977, 14.433], [4.227, 3.867, 14.49], [3.904, 7.061, 14.543], [1.208, 9.262, 14.704], [7.273, 4.098, 14.614], [1.449, 2.914, 14.697], [5.454, 1.249, 14.727], [4.129, 10.217, 14.822], [6.931, 7.804, 14.94], [8.514, 0.873, 16.568], [3.156, 1.761, 16.963], [1.589, 7.388, 17.028], [2.208, 10.889, 17.12], [4.665, 8.43, 17.19], [7.907, 9.62, 17.264], [0.913, 4.274, 17.203], [5.601, 11.804, 17.111], [4.067, 5.339, 17.148], [6.057, 2.873, 17.264], [7.174, 5.988, 17.155], [4.908, 1.315, 19.771], [1.859, 0.483, 19.557], [7.517, 11.672, 19.502], [6.024, 4.982, 19.647], [2.928, 3.649, 19.538], [8.322, 2.574, 19.442], [6.624, 8.095, 19.672], [3.439, 7.014, 19.664], [0.397, 6.104, 19.699], [4.354, 10.377, 19.546], [1.272, 9.239, 19.634], [2.896, 1.843, 22.251], [8.448, 0.702, 22.105], [5.503, 11.58, 22.09], [4.01, 5.092, 22.072], [0.782, 4.214, 22.05], [6.413, 3.056, 21.88], [4.66, 8.54, 22.128], [1.579, 7.339, 22.264], [7.11, 6.334, 22.337], [2.366, 10.823, 22.039], [7.94, 9.632, 22.029]]}}, {"contact_face": "(0001)", "contact_strains_percent": [2.6, -5.8], "area_angstrom2": 105.8, "formula": "Te49Zn48Zr75", "electron_barrier_eV": 0.56, "hole_barrier_eV": 1.4, "interface_energy_J_per_m2": 0.15, "rough_electron_barriers_at_the_semiconductors_upper_and_lower_faces_from_the_field_in_its_middle_eV": [0.71, 0.4], "depth_of_the_deepest_atom_whose_bonding_differs_from_the_bulks_angstrom": 4.2, "k_mesh": [4, 2, 1], "largest_force_eV_per_angstrom": 0.105, "relaxation_settled": true, "thickest_mixed_layer_angstrom": 2.8, "contact_atoms": 75, "contact_atoms_over_3.6_angstrom_from_the_semiconductors": 45, "structure_from_the_learned_potential": {"lattice_angstrom": [[0.0, 6.115, 0.0], [-17.295, 0.0, 0.0], [0.589, 2.26, 41.959]], "species": ["Zr", "Zr", "Zr", "Zr", "Zr", "Zr", "Zr", "Zr", "Zr", "Zr", "Zr", "Zr", "Zr", "Zr", "Zr", "Zr", "Zr", "Zr", "Zr", "Zr", "Zr", "Zr", "Zr", "Zr", "Zn", "Zn", "Zn", "Zn", "Te", "Te", "Zr", "Zr", "Te", "Te", "Te", "Te", "Zn", "Te", "Te", "Zn", "Zn", "Zn", "Te", "Te", "Zn", "Zn", "Zn", "Te", "Te", "Zn", "Te", "Te", "Te", "Te", "Zn", "Zn", "Zn", "Zn", "Te", "Te", "Te", "Te", "Zn", "Zn", "Zn", "Zn", "Te", "Te", "Te", "Te", "Zn", "Zn", "Zn", "Zn", "Te", "Te", "Te", "Te", "Zn", "Zn", "Zn", "Zn", "Te", "Te", "Te", "Te", "Zn", "Zn", "Zn", "Zn", "Te", "Te", "Te", "Te", "Zn", "Zn", "Zn", "Zn", "Zn", "Zn", "Te", "Te", "Zn", "Zn", "Te", "Te", "Zn", "Zn", "Zn", "Te", "Te", "Te", "Te", "Zn", "Zr", "Zr", "Te", "Te", "Te", "Zn", "Zn", "Te", "Zn", "Zn", "Zr", "Zr", "Zr", "Zr", "Zr", "Zr", "Zr", "Zr", "Zr", "Te", "Zr", "Zr", "Zr", "Zr", "Zr", "Zr", "Zr", "Zr", "Zr", "Zr", "Zr", "Zr", "Zr", "Zr", "Zr", "Zr", "Zr", "Zr", "Zr", "Zr", "Zr", "Zr", "Zr", "Zr", "Zr", "Zr", "Zr", "Zr", "Zr", "Zr", "Zr", "Zr", "Zr", "Zr", "Zr", "Zr", "Zr", "Zr"], "cartesian_positions_angstrom": [[-1.813, 4.442, -17.252], [-7.632, 4.506, -17.192], [-10.55, 6.045, -17.188], [-16.331, 5.913, -17.183], [-4.763, 6.029, -17.09], [-13.367, 4.474, -17.102], [-4.836, 2.881, -17.016], [-13.476, 1.427, -17.05], [-16.364, 2.772, -17.07], [-10.656, 2.876, -16.954], [-7.801, 1.5, -16.906], [-2.09, 1.445, -16.778], [-3.482, 4.506, -14.787], [-9.448, 4.545, -14.761], [-15.196, 4.28, -14.702], [-6.532, 6.1, -14.621], [-12.112, 6.015, -14.561], [-0.849, 5.985, -14.549], [-15.184, 1.07, -14.54], [-6.552, 3.131, -14.476], [-0.78, 2.988, -14.333], [-12.369, 2.965, -14.208], [-9.306, 1.497, -14.038], [-3.778, 1.489, -13.99], [-5.064, 4.823, -12.542], [-7.91, 4.892, -12.483], [-13.691, 5.16, -12.476], [-16.581, 5.105, -12.432], [-14.972, 2.566, -12.216], [-6.49, 1.527, -12.056], [-2.221, 4.612, -11.988], [-10.787, 4.639, -11.97], [-1.759, 1.517, -11.89], [-11.182, 1.542, -11.848], [-4.338, 4.562, -9.816], [-8.639, 4.579, -9.801], [-6.493, 2.963, -9.774], [-0.026, 4.68, -9.751], [-12.944, 4.73, -9.739], [-15.111, 3.176, -9.632], [-2.125, 2.97, -9.588], [-10.851, 3.008, -9.562], [-15.135, 1.543, -7.598], [-6.482, 1.507, -7.594], [-4.354, 6.069, -7.572], [-8.614, 6.083, -7.561], [-17.292, 0.021, -7.523], [-2.189, 1.47, -7.524], [-10.782, 1.482, -7.515], [-12.97, 0.035, -7.506], [-12.971, 4.586, -5.405], [-8.647, 4.586, -5.405], [-4.324, 4.586, -5.405], [0.0, 4.586, -5.405], [-10.809, 3.057, -5.405], [-6.486, 3.057, -5.405], [-2.162, 3.057, -5.405], [-15.133, 3.057, -5.405], [-10.809, 1.529, -3.243], [-6.486, 1.529, -3.243], [-2.162, 1.529, -3.243], [-15.133, 1.529, -3.243], [-8.647, 0.0, -3.243], [-4.324, 0.0, -3.243], [0.0, 0.0, -3.243], [-12.971, 0.0, -3.243], [-8.647, 4.586, -1.081], [-4.324, 4.586, -1.081], [0.0, 4.586, -1.081], [-12.971, 4.586, -1.081], [-6.486, 3.057, -1.081], [-2.162, 3.057, -1.081], [-15.133, 3.057, -1.081], [-10.809, 3.057, -1.081], [-6.486, 1.529, 1.081], [-2.162, 1.529, 1.081], [-15.133, 1.529, 1.081], [-10.809, 1.529, 1.081], [-4.324, 0.0, 1.081], [0.0, 0.0, 1.081], [-12.971, 0.0, 1.081], [-8.647, 0.0, 1.081], [-4.324, 4.586, 3.243], [0.0, 4.586, 3.243], [-12.971, 4.586, 3.243], [-8.647, 4.586, 3.243], [-2.162, 3.057, 3.243], [-15.133, 3.057, 3.243], [-10.809, 3.057, 3.243], [-6.486, 3.057, 3.243], [-2.162, 1.529, 5.405], [-15.133, 1.529, 5.405], [-10.809, 1.529, 5.405], [-6.486, 1.529, 5.405], [0.0, 0.0, 5.405], [-12.971, 0.0, 5.405], [-8.647, 0.0, 5.405], [-4.324, 0.0, 5.405], [-2.188, 3.188, 7.382], [-6.465, 3.181, 7.394], [-17.266, 4.493, 7.48], [-8.673, 4.508, 7.503], [-10.895, 2.989, 7.614], [-15.032, 2.99, 7.612], [-4.328, 4.693, 7.621], [-12.964, 4.602, 7.828], [-4.32, 0.451, 9.46], [-0.256, 6.021, 9.512], [-8.402, 6.03, 9.55], [-2.12, 1.822, 9.642], [-6.524, 1.818, 9.66], [-15.335, 1.242, 9.655], [-10.599, 1.288, 9.714], [-12.936, 5.878, 10.41], [-17.252, 2.184, 11.851], [-8.67, 2.191, 11.896], [-1.004, 5.099, 11.919], [-7.65, 5.123, 11.976], [-14.698, 3.756, 12.097], [-3.006, 2.127, 12.273], [-5.622, 2.129, 12.274], [-11.193, 3.805, 12.242], [-14.493, 0.883, 12.303], [-11.413, 0.903, 12.409], [-16.124, 5.235, 14.141], [-13.018, 5.468, 14.156], [-9.748, 5.292, 14.266], [-1.49, 0.664, 14.377], [-7.089, 0.692, 14.411], [-13.037, 2.436, 14.332], [-1.483, 3.586, 14.435], [-7.097, 3.578, 14.464], [-15.99, 2.154, 14.507], [-4.142, 5.186, 14.57], [-9.941, 2.189, 14.598], [-4.36, 2.129, 14.695], [-14.487, 0.628, 16.813], [-14.503, 3.747, 16.807], [-5.883, 5.206, 16.996], [-11.615, 5.119, 16.905], [-0.138, 5.208, 16.906], [-8.761, 0.593, 17.053], [-8.784, 3.709, 17.076], [-3.05, 0.617, 17.117], [-3.052, 3.669, 17.146], [-0.183, 2.139, 17.089], [-11.665, 2.056, 17.112], [-5.981, 2.146, 17.269], [-12.844, 0.56, 19.591], [-12.836, 3.662, 19.563], [-15.66, 2.134, 19.578], [-1.28, 0.595, 19.631], [-15.72, 5.198, 19.535], [-1.29, 3.679, 19.686], [-4.151, 2.148, 19.764], [-7.086, 0.582, 19.708], [-4.227, 5.188, 19.643], [-7.104, 3.7, 19.737], [-9.932, 2.142, 19.668], [-10.004, 5.193, 19.653], [-14.575, 0.564, 22.198], [-14.561, 3.651, 22.174], [-0.149, 2.156, 22.198], [-3.067, 0.591, 22.233], [-0.109, 5.172, 22.225], [-2.971, 3.681, 22.359], [-5.937, 2.188, 22.294], [-8.847, 0.598, 22.226], [-5.891, 5.191, 22.276], [-8.801, 3.699, 22.315], [-11.739, 2.142, 22.207], [-11.689, 5.183, 22.277]]}, "structure_relaxed_in_r2scan": {"lattice_angstrom": [[0.0, 6.115, 0.0], [-17.295, 0.0, 0.0], [0.68, 2.223, 41.974]], "species": ["Zr", "Zr", "Zr", "Zr", "Zr", "Zr", "Zr", "Zr", "Zr", "Zr", "Zr", "Zr", "Zr", "Zr", "Zr", "Zr", "Zr", "Zr", "Zr", "Zr", "Zr", "Zr", "Zr", "Zr", "Zn", "Zn", "Zn", "Zn", "Te", "Te", "Zr", "Zr", "Te", "Te", "Te", "Te", "Zn", "Te", "Te", "Zn", "Zn", "Zn", "Te", "Te", "Zn", "Zn", "Zn", "Te", "Te", "Zn", "Te", "Te", "Te", "Te", "Zn", "Zn", "Zn", "Zn", "Te", "Te", "Te", "Te", "Zn", "Zn", "Zn", "Zn", "Te", "Te", "Te", "Te", "Zn", "Zn", "Zn", "Zn", "Te", "Te", "Te", "Te", "Zn", "Zn", "Zn", "Zn", "Te", "Te", "Te", "Te", "Zn", "Zn", "Zn", "Zn", "Te", "Te", "Te", "Te", "Zn", "Zn", "Zn", "Zn", "Zn", "Zn", "Te", "Te", "Zn", "Zn", "Te", "Te", "Zn", "Zn", "Zn", "Te", "Te", "Te", "Te", "Zn", "Zr", "Zr", "Te", "Te", "Te", "Zn", "Zn", "Te", "Zn", "Zn", "Zr", "Zr", "Zr", "Zr", "Zr", "Zr", "Zr", "Zr", "Zr", "Te", "Zr", "Zr", "Zr", "Zr", "Zr", "Zr", "Zr", "Zr", "Zr", "Zr", "Zr", "Zr", "Zr", "Zr", "Zr", "Zr", "Zr", "Zr", "Zr", "Zr", "Zr", "Zr", "Zr", "Zr", "Zr", "Zr", "Zr", "Zr", "Zr", "Zr", "Zr", "Zr", "Zr", "Zr", "Zr", "Zr", "Zr", "Zr"], "cartesian_positions_angstrom": [[-1.69, 4.464, -17.282], [-7.566, 4.529, -17.126], [-10.55, 6.121, -17.122], [-16.241, 5.956, -17.244], [-4.804, 6.1, -16.964], [-13.334, 4.517, -17.11], [-4.804, 2.908, -16.947], [-13.43, 1.485, -17.038], [-16.308, 2.797, -17.096], [-10.633, 2.934, -17.042], [-7.796, 1.497, -16.886], [-2.066, 1.439, -16.869], [-3.522, 4.555, -14.803], [-9.475, 4.616, -14.772], [-15.242, 4.334, -14.696], [-6.644, 6.076, -14.491], [-12.23, 6.021, -14.538], [-0.856, 5.949, -14.595], [-15.254, 1.099, -14.578], [-6.612, 3.11, -14.465], [-0.872, 2.975, -14.453], [-12.382, 3.011, -14.274], [-9.435, 1.579, -14.13], [-3.776, 1.508, -14.024], [-5.146, 4.664, -12.498], [-7.888, 4.613, -12.414], [-13.777, 5.108, -12.418], [-16.573, 5.139, -12.399], [-14.94, 2.522, -12.218], [-6.214, 1.513, -11.997], [-2.258, 4.598, -12.072], [-10.78, 4.585, -12.028], [-1.73, 1.492, -11.922], [-11.21, 1.495, -11.876], [-4.319, 4.555, -9.795], [-8.641, 4.543, -9.77], [-6.468, 2.966, -9.789], [-0.019, 4.66, -9.762], [-12.954, 4.72, -9.73], [-15.106, 3.172, -9.647], [-2.136, 2.948, -9.644], [-10.863, 2.978, -9.612], [-15.134, 1.541, -7.584], [-6.475, 1.515, -7.576], [-4.346, 6.081, -7.592], [-8.607, 6.093, -7.58], [-17.295, 0.015, -7.559], [-2.179, 1.486, -7.524], [-10.779, 1.493, -7.513], [-12.962, 0.04, -7.53], [-12.971, 4.586, -5.405], [-8.647, 4.586, -5.405], [-4.324, 4.586, -5.405], [0.0, 4.586, -5.405], [-10.809, 3.057, -5.405], [-6.486, 3.057, -5.405], [-2.162, 3.057, -5.405], [-15.133, 3.057, -5.405], [-10.809, 1.529, -3.243], [-6.486, 1.529, -3.243], [-2.162, 1.529, -3.243], [-15.133, 1.529, -3.243], [-8.647, 0.0, -3.243], [-4.324, 0.0, -3.243], [0.0, 0.0, -3.243], [-12.971, 0.0, -3.243], [-8.647, 4.586, -1.081], [-4.324, 4.586, -1.081], [0.0, 4.586, -1.081], [-12.971, 4.586, -1.081], [-6.486, 3.057, -1.081], [-2.162, 3.057, -1.081], [-15.133, 3.057, -1.081], [-10.809, 3.057, -1.081], [-6.486, 1.529, 1.081], [-2.162, 1.529, 1.081], [-15.133, 1.529, 1.081], [-10.809, 1.529, 1.081], [-4.324, 0.0, 1.081], [0.0, 0.0, 1.081], [-12.971, 0.0, 1.081], [-8.647, 0.0, 1.081], [-4.324, 4.586, 3.243], [0.0, 4.586, 3.243], [-12.971, 4.586, 3.243], [-8.647, 4.586, 3.243], [-2.162, 3.057, 3.243], [-15.133, 3.057, 3.243], [-10.809, 3.057, 3.243], [-6.486, 3.057, 3.243], [-2.162, 1.529, 5.405], [-15.133, 1.529, 5.405], [-10.809, 1.529, 5.405], [-6.486, 1.529, 5.405], [0.0, 0.0, 5.405], [-12.971, 0.0, 5.405], [-8.647, 0.0, 5.405], [-4.324, 0.0, 5.405], [-2.33, 3.267, 7.363], [-6.346, 3.257, 7.381], [-17.304, 4.478, 7.437], [-8.659, 4.488, 7.445], [-10.891, 3.018, 7.62], [-15.053, 3.026, 7.624], [-4.337, 4.861, 7.728], [-12.968, 4.618, 7.821], [-4.347, 0.542, 10.458], [-0.312, 6.038, 9.446], [-8.385, 6.031, 9.474], [-2.079, 1.867, 9.6], [-6.617, 1.857, 9.612], [-15.337, 1.213, 9.631], [-10.615, 1.276, 9.693], [-12.914, 5.894, 10.461], [-17.309, 2.244, 11.768], [-8.639, 2.251, 11.872], [-1.095, 5.104, 11.85], [-7.587, 5.131, 11.897], [-14.734, 3.819, 12.099], [-3.016, 1.977, 12.205], [-5.646, 1.994, 12.214], [-11.225, 3.878, 12.202], [-14.536, 0.894, 12.259], [-11.404, 0.954, 12.378], [-16.236, 5.163, 14.121], [-13.024, 5.605, 14.151], [-9.69, 5.234, 14.231], [-1.541, 0.613, 14.331], [-7.101, 0.658, 14.35], [-13.034, 2.577, 14.278], [-1.565, 3.557, 14.351], [-7.055, 3.575, 14.37], [-16.055, 2.074, 14.44], [-4.238, 5.15, 14.6], [-9.928, 2.114, 14.569], [-4.364, 2.084, 14.675], [-14.521, 0.606, 16.789], [-14.538, 3.7, 16.805], [-5.913, 5.177, 17.069], [-11.602, 5.079, 16.834], [-0.185, 5.192, 16.946], [-8.793, 0.574, 17.065], [-8.797, 3.668, 17.063], [-3.035, 0.616, 17.143], [-3.042, 3.652, 17.152], [-0.244, 2.137, 17.028], [-11.652, 2.029, 17.046], [-5.989, 2.117, 17.214], [-12.692, 0.564, 19.551], [-12.679, 3.644, 19.511], [-15.526, 2.119, 19.485], [-1.152, 0.589, 19.62], [-15.561, 5.186, 19.479], [-1.148, 3.664, 19.632], [-4.03, 2.125, 19.754], [-6.946, 0.57, 19.71], [-4.062, 5.185, 19.712], [-6.943, 3.669, 19.71], [-9.809, 2.116, 19.684], [-9.833, 5.168, 19.643], [-14.642, 0.558, 22.182], [-14.597, 3.634, 22.152], [-0.187, 2.175, 22.221], [-3.118, 0.604, 22.322], [-0.157, 5.152, 22.225], [-3.082, 3.675, 22.367], [-5.99, 2.171, 22.345], [-8.885, 0.59, 22.286], [-5.968, 5.183, 22.326], [-8.851, 3.675, 22.311], [-11.782, 2.132, 22.231], [-11.771, 5.175, 22.228]]}}], "notes_on_the_results": {"notes": ["in cells 1, 2 and 3 the two interfaces together are rich in the semiconductor's anions, as the search could choose among a face's endings and add atoms; a real contact with fewer to draw on could have another barrier", "in all of its cells the two crystals have mixed, so the interface isn't abrupt: the barrier there is that of the mixed layer found, and not of the contact's own crystal and face, and the interface energy includes the heat of that reaction, as far as this thin cell and short search let it go", "the search could add or remove atoms at the chemical potentials given, as if from a reservoir, and the interface energy includes what that gained; had the two crystals been their only source, with pure elements left over, the same cells would give 0.08 J/m², or less if those elements reacted in turn", "the calculated gap is 0.2 to 0.4 eV narrower than the measured one"]}, "run_times": ["structure search with the learned potential PET-MAD, 4 runs (144 to 176 atoms): 523 to 1,291 s each on 16 vCPUs (AMD EPYC, Intel Xeon).", "r²SCAN relaxation in our DFT code, 3 runs (161 to 176 atoms): 288 to 932 s each on 60 vCPUs (AMD EPYC, Intel Xeon).", "r²SCAN single point in our DFT code (176 atoms): 676 s on 60 vCPUs (Intel Xeon).", "r²SCAN relaxation in our DFT code (144 atoms): 494 s on 16 vCPUs (AMD EPYC).", "r²SCAN single point in our DFT code, 3 runs (144 to 172 atoms): 119 to 233 s each on 60 vCPUs (AMD EPYC, Intel Xeon)."]}